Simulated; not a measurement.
{"formula": "FeO", "space_group": "C2/m", "property": "the gap and the moments in a hybrid functional", "method": {"name": "a repeat of a hybrid functional, starting from the crystal as relaxed in r²SCAN+U (U = 2.5 eV on Fe)", "program": "VASP 6.6.1", "settings": {"hybrid": "HSE06"}, "the_first_calculation_was_run_in": "HSE06", "as_run": ["HSE06 couldn't be repeated in VASP. The electrons did not reach self-consistency."], "the_first_calculation_in_general": "Bands and any moments are made self-consistent in the hybrid from the ground state's magnetic order, with atoms held and without spin–orbit coupling. The less a crystal screens, the more exact exchange it needs. In our tests against 125 nonmagnetic solids' measured gaps, HSE06 was mostly nearer where PBE0 gave under 5 eV, which averaged 0.5 too wide. PBE0 was nearer above. Beyond 6.5 eV both fell short. Our DFT code gives the levels and the moments, and our own scripts find the band edges among them.", "caveats": ["Real wüstite lacks some of its Fe. This is ideal FeO, starting from the slightly rhombohedral cell that was measured at 10 K."]}, "values": {}, "structure": {"cell": {"a": 5.113, "b": 3.202, "c": 3.185, "beta": 127.23}, "sites": [["Fe", "2a", 0, 0, 0], ["O", "2d", 0, 0.5, 0.5]], "relaxed_in": "r²SCAN+U (U = 2.5 eV on Fe)", "starting_structure": "a measured one from the Crystallography Open Database"}, "notes_on_the_results": {"notes": ["HSE06 couldn't be repeated in VASP. The electrons did not reach self-consistency."]}, "run_times": {"this_calculation": ["VASP, HSE06 single point with band energies and its r²SCAN start, with its SCF unconverged, 2 runs (4 atoms, 64 k-points, bands at 2 k-points, spin-polarised, light settings): 27 to 65 min each on 16 vCPUs."]}}